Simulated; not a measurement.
{"formula": "Y3Mg3Pd2Au", "space_group": "P-62m", "property": "electric field gradients and quadrupole couplings", "method": {"name": "r²SCAN", "program": "our DFT code", "known_error": "These runs use's own PAW data, which differ from the ground state's."}, "notes": ["The gradients are for atoms at rest. Vzz is the tensor's principal value of largest size. A coupling is the size of eQVzz/h, for the isotope's tabulated quadrupole moment Q (Stone, IAEA, INDC(NDS)-0833, 2021).", "Spin–orbit coupling is left out, which can move the gradients at and beside Au. In our tests it moved some heavy elements' by next to nothing, and Bi's in Bi₂Se₃ by over half."], "caution": "Some of these results are doubtful; see the notes after them.", "values": {"sites": {"Y": {"Vzz_1e21_V_per_m2": 1.97, "asymmetry": 0.54}, "Mg": {"Vzz_1e21_V_per_m2": 0.42, "asymmetry": 0.7, "isotope": "25Mg", "quadrupole_coupling_size_MHz": 2.03, "highest_NQR_line_MHz": 0.565}, "Pd": {"Vzz_1e21_V_per_m2": 6.45, "asymmetry": 0.0, "isotope": "105Pd", "quadrupole_coupling_size_MHz": 103, "highest_NQR_line_MHz": 30.9}, "Au": {"Vzz_1e21_V_per_m2": 6.81, "asymmetry": 0.0, "Vzz_axis": "along c", "isotope": "197Au", "quadrupole_coupling_size_MHz": 90.0, "highest_NQR_line_MHz": 45.0}}}, "structure": {"cell": {"a": 7.443, "c": 4.119}, "sites": [["Y", "3f", 0.4136, 0, 0], ["Mg", "3g", 0.7524, 0, 0.5], ["Pd", "2d", "1/3", "2/3", 0.5], ["Au", "1a", 0, 0, 0]], "relaxed_in": "r²SCAN", "starting_structure": "a calculated one from the Open Quantum Materials Database"}, "ground_state": {"method": "r²SCAN", "program": "our DFT code", "energy_above_hull_meV_per_atom": 8, "magnetic_order": "none"}, "notes_on_the_results": {"notes": ["At Au, a coarser mesh of k-points changes the gradient by 13%.", "By Löwdin's projections in our DFT code, Au's d orbitals hold 9.72 electrons, and dxy + dx²−y² − (dxz + dyz)/2 − dz² is −0.04, with z along the axis of Vzz. These counts move charge from anions to cations, so they compare only between sites with like neighbours, and to about 0.03 electron. A positive imbalance makes Vzz more positive, but uneven p orbitals, which aren't counted, often outweigh it.", "The gradient at Pd is what is left of large parts that cancel. In our repeats of gradients over 0.3 × 10²¹ V/m² that passed our other checks, our DFT code's and VASP's sizes differed by over a quarter at 3 of 36 sites of Pd.", "The gradient at Au is less sure than the known error says. Those of linear gold(I) were 11 to 38% too small, and those of square-planar gold(III) up to 1.9 mm/s off, most of all where the measured one is near zero.", "At Y, Mg and Pd, a coarser mesh of k-points may change the gradient by up to a quarter, or by 0.04 × 10²¹ V/m² where it is small."]}, "run_times": {"this_property": ["Our DFT code, r²SCAN single point with electric field gradients (9 atoms, 2,420 k-points): 64 s on 4 vCPUs (Intel Xeon).", "Our DFT code, r²SCAN single point with electric field gradients on a coarser k-mesh as a check (9 atoms, 1,296 k-points): 47 s on 4 vCPUs (Intel Xeon).", "Our DFT code, r²SCAN single point (9 atoms, 588 k-points): 31 s on 4 vCPUs (AMD EPYC).", "Together these used 9.5 vCPU-minutes."]}}